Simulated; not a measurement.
{"material": "amorphous Si₆₇B₂₁H₁₂ at 2.285 g/cm³", "nominal_atomic_percent": {"B": 21.0, "H": 12.0, "Si": 67.0}, "how_its_cells_were_made": "Learned potentials (NEPs) cooled 6 melts of about 109 atoms (starting temperature 2200 to 2500 K) at 5.2 to 320 K/ps, at the stated density. Of several coolings of each, the amorphous one of lowest energy was annealed by the learned potential PET-MAD. The amorphous ones were 6 from NEP89. VASP, in r²SCAN+rVV10 without spin, then relaxed each glass's atoms at 0 K. Springs hindered gas molecules from forming while it was hot. The density is an input. So fast a quench leaves far more dangling bonds than a real film has, and the composition may really crystallise or unmix.", "cell": "Number 6 of 6. One cell's values scatter about the glass's.", "atoms_in_the_cell": {"B": 23, "H": 13, "Si": 74}, "structure": {"method": "A learned potential's quench, last relaxed in r²SCAN+rVV10 by our DFT code.", "cubic_cell_side_angstrom": 11.936, "positions_angstrom": {"B": [[0.75, 9.8, 4.04], [5.61, 7.27, 4.91], [11.31, 9.8, 7.19], [11.1, 6.8, 10.64], [1.75, 7.52, 10.77], [10.11, 1.67, 10.34], [11.76, 10.86, 1.12], [5.92, 10.05, 7.88], [10.92, 3.09, 10.59], [0.79, 5.98, 10.81], [1.76, 6.35, 0.38], [1.85, 10.8, 4.94], [9.74, 3.3, 4.1], [2.0, 9.06, 4.97], [5.55, 9.02, 4.86], [0.06, 8.45, 10.48], [2.83, 1.79, 8.22], [0.5, 7.13, 9.6], [11.8, 1.61, 9.98], [9.61, 3.16, 9.51], [6.07, 1.46, 2.19], [5.61, 8.14, 3.37], [1.34, 11.37, 0.47]], "H": [[11.08, 7.93, 11.36], [11.49, 8.82, 7.87], [6.69, 6.9, 5.27], [8.19, 8.01, 7.02], [6.7, 8.24, 2.87], [5.43, 6.84, 3.68], [5.72, 9.07, 7.21], [10.41, 4.26, 4.43], [10.24, 6.88, 6.5], [2.19, 10.51, 0.36], [1.03, 8.58, 11.39], [6.59, 9.52, 5.25], [3.76, 10.38, 6.87]], "Si": [[11.76, 1.1, 6.4], [3.54, 8.03, 9.8], [0.9, 2.3, 8.37], [9.32, 6.49, 9.65], [3.21, 4.96, 0.89], [3.33, 6.54, 7.88], [3.26, 4.25, 5.18], [8.2, 4.47, 10.0], [10.89, 9.46, 5.24], [7.62, 7.94, 10.32], [3.27, 2.2, 6.31], [3.42, 11.83, 4.02], [9.74, 2.0, 5.72], [0.9, 4.28, 5.25], [4.99, 0.99, 5.41], [11.17, 10.27, 10.17], [6.9, 1.54, 8.46], [6.32, 11.78, 6.92], [9.26, 1.23, 8.57], [7.28, 11.61, 10.29], [2.5, 11.75, 8.67], [3.82, 2.8, 9.66], [7.07, 2.11, 0.57], [7.63, 9.82, 8.87], [2.21, 7.83, 1.66], [4.3, 10.24, 9.15], [1.09, 2.44, 2.63], [6.67, 3.98, 8.26], [2.17, 1.16, 1.0], [3.94, 6.42, 5.59], [0.97, 11.05, 6.91], [8.86, 0.74, 11.64], [10.98, 7.23, 2.38], [9.77, 10.68, 8.28], [2.36, 7.3, 4.06], [0.22, 6.25, 4.18], [5.31, 6.1, 0.88], [8.98, 6.76, 7.3], [6.6, 2.01, 4.06], [3.79, 9.78, 5.52], [5.03, 11.33, 11.08], [7.98, 4.79, 6.51], [10.48, 3.76, 0.53], [10.6, 0.15, 2.35], [11.9, 11.66, 4.39], [6.61, 11.51, 2.37], [5.66, 1.63, 10.63], [0.74, 3.95, 10.46], [11.61, 5.84, 0.62], [0.09, 4.32, 7.43], [0.6, 7.86, 5.91], [4.7, 4.96, 9.05], [1.35, 1.97, 4.88], [0.87, 11.88, 10.44], [8.92, 8.96, 4.11], [7.82, 4.01, 4.19], [4.95, 10.18, 3.3], [4.54, 8.26, 1.6], [9.85, 10.62, 0.25], [8.0, 0.48, 5.3], [4.08, 1.6, 2.32], [8.17, 8.9, 0.49], [8.63, 7.44, 2.32], [3.08, 3.7, 2.89], [8.14, 4.18, 0.39], [0.35, 9.22, 2.16], [7.32, 5.44, 2.19], [5.46, 6.74, 10.53], [10.68, 2.53, 2.49], [0.98, 6.47, 7.82], [2.58, 3.05, 11.58], [9.79, 3.59, 7.51], [8.64, 11.14, 3.41], [6.02, 9.96, 0.71]]}}, "density": {"method": "It's an input.", "g_per_cm3": 2.28}, "pressure": {"method": "The static pressure at that density, in r²SCAN+rVV10 by our DFT code.", "known_error": "It was within 1.5 GPa of VASP's in 19 films. It depends on the quench, and isn't a prediction of a deposited film's stress.", "gpa": -0.1}, "thermal_conductivity": {"method": "Calculated by the harmonic theory of Allen and Feldman, in r²SCAN+rVV10 without spin, by our plane-wave PAW DFT code. That relaxed the cell's atoms again at its volume, to 0.003 eV/Å, and found its force constants by perturbation theory, at 500 eV and the k-point (¼, ¼, ¼). They were interpolated to 4×4×4 wavevectors. The long-ranged forces of the Born charges are left out in this cell, where the filled and empty levels at that k-point, which may be a defect's, lie within 0.5 eV, and the levels there are smeared by 0.05 eV. A mode's diffusivity sums its couplings to the others by the heat flux, and we gave that sum's delta function a Gaussian's standard deviation of 1.2 meV, which is four spacings of the lower half of the modes. The modes have Bose–Einstein statistics, and the structure is frozen at every temperature. Anharmonicity, the long free paths of sound waves, any electrons' heat and a film's interfaces are left out.", "known_error": "It failed its check, and can read far too low. For 17 films of silicon nitride, silicon and carbon at room temperature, it gave a median 0.7 of the measured value, and 0.4 to 1.0 for eight in ten. It told them apart no better than one constant does. Hydrogenated silicon came out at a third of the measured value, and a bulk diamond-like carbon at under a tenth. Three carbon films read 0.8 to 1.5 at room temperature, and 0.4 to 0.9 at 100 K.", "cautions": ["Some of these results are doubtful; see the notes after them."], "at_300_k_w_per_m_k": 0.673, "along_x_y_and_z_at_300_k_w_per_m_k": [0.695, 0.662, 0.663], "by_temperature_w_per_m_k": {"100 K": 0.398, "150 K": 0.528, "200 K": 0.602, "250 K": 0.646, "300 K": 0.673, "400 K": 0.704, "500 K": 0.719, "600 K": 0.728}, "notes_on_the_results": {"cautions": ["In this cell, halving or doubling the Gaussian changes the value at 100 K by 13%."]}}, "run_times": ["r²SCAN+rVV10 relaxation, perturbation theory and Allen–Feldman sums in our DFT code (110 atoms): 689 s on 16 vCPUs (AMD EPYC)."]}